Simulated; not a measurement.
{"title": "Mg dissolved in IrSi", "series": ["Guests in IrSi, between the sites", "Guests in IrSi, on the Ir site", "Guests in IrSi, on the Si site", "Mg in silicides, between the sites", "Mg in silicides, on a metal's site", "Mg in silicides, on a non-metal's site"], "method": "Plane-wave PAW DFT in our DFT code, in a neutral periodic cell of the ideal crystal, of fixed size, at 0 K, with no zero-point energy or spin–orbit coupling. The learned potential PET-OMat-S 1.0 proposed starting structures, and gives none of the values. r²SCAN relaxed them with quicker settings: a 2×2×2 k-mesh, a smearing of 0.2 eV, coarser grids, larger cores for a host's late metals, and plane waves that fade out around 390 eV. r²SCAN's energies are single points at those structures, on a 6×6×5 mesh (interpolated from a coarser one) with that cutoff at 570 eV and a search for lower electronic and magnetic states, and are extrapolated from a smearing of 0.1 eV to none. PBEsol, RPBE and optB86b-vdW gave single points on the coarse mesh, with spin only where r²SCAN has moments and with those structures stretched to each one's own lattice, and take r²SCAN's correction for the mesh.", "definitions": "A solution energy is that of putting one guest atom in the crystal, and is positive where that costs energy. The guest comes from hexagonal close-packed Mg. A removed host atom goes to a reservoir at either of two limits. Each is where the host meets that pure element (face-centred cubic Ir; diamond-cubic Si) or, if that comes first, where the other element's vacancies cost nothing. Each method has its own limits, which are named as in r²SCAN. These are outer bounds, which ignore antisites, the host's other compounds and any that the guest would form. A relaxation volume is by how much the defect would swell the crystal at a fixed shape (which the bulk modulus also assumes), from the cell's pressure. The strain energy is roughly what that swelling would take off the solution energy, and hasn't been taken off. A route's highest saddle includes the making of any vacancy, and so is its activation energy in equilibrium, along its easiest direction. Routes and sites that aren't listed aren't compared, and may be lower.", "known_errors": "These solution energies haven't been checked against measurements. Interstitials' barriers in compounds haven't been checked against measurements. In compounds, activation energies were on average 51% off the measured ones, and 9 of 10 were too high. That misses our mark for the values. In tests, a final mesh 1.6 times as dense moved 9 solution energies by 0.03 eV on average (0.9% of their size, and 0.06 eV at most). Cells of twice the size moved 15 solution energies by 0.05 eV on average (1.4% of their size, and 0.19 eV at most). VASP in our DFT code's place moved 9 solution energies by 0.01 eV on average (0.3% of their size, and 0.03 eV at most).", "doubts": ["Some of these results are doubtful; see the notes after them."], "host": {"name": "IrSi", "structure": "MnP type", "space_group": "Pnma (62)", "r²SCAN lattice constants, Å": [5.54, 3.259, 6.265], "r²SCAN bulk modulus, GPa": 242, "supercell": "96 sites, at least 11.61 Å from their images", "formation energy, eV per atom": {"r²SCAN": -0.73, "PBEsol": -0.73, "RPBE": -0.66, "optB86b-vdW": -0.65}, "r²SCAN mean Bader charges, e": {"Ir": -1.32, "Si": 1.32}, "r²SCAN chemical potentials, in eV from the pure elements'": {"Ir-rich": {"Ir": 0.0, "Si": -1.46}, "Si-rich": {"Ir": -1.46, "Si": 0.0}}}, "sites": {"on the Ir site": {"solution energy, eV": {"against pure Ir": {"r²SCAN": 0.7, "PBEsol": 0.81, "RPBE": 0.66, "optB86b-vdW": 0.54}, "Ir-rich": {"r²SCAN": 0.7, "PBEsol": 0.81, "RPBE": 0.66, "optB86b-vdW": 0.54}, "Si-rich": {"r²SCAN": -0.77, "PBEsol": -0.64, "RPBE": -0.67, "optB86b-vdW": -0.76}}, "agreement": "r²SCAN, PBEsol, RPBE and optB86b-vdW put its value against pure Ir from 0.54 to 0.81 eV, a spread of 39% of r²SCAN's value.", "in r²SCAN": {"guest's nearest atoms' distances, Å": {"Si": [2.55, 2.6, 2.6, 2.67, 2.67, 2.87], "Ir": [2.71, 2.77, 2.82, 2.82, 3.23, 3.23]}, "guest's Bader charge, e": 1.63, "guest's Bader volume, Å³": 5.0, "guest's moment, μB": 0.0, "relaxation volume, Å³": 5.5, "those distances in the perfect crystal, Å": {"Si": [2.4, 2.4, 2.44, 2.46, 2.56, 2.56], "Ir": [2.83, 2.83, 3.04, 3.04]}, "guest's distance from the site, Å": 0.22, "largest move of a host atom, Å": 0.24, "strain energy of the fixed cell, eV": 0.02, "atoms around the guest (x y z from it, Å)": "Si -1.94 0.00 -1.64; Si 1.82 1.73 -0.70; Si 1.81 -1.73 -0.70; Si -1.13 1.72 1.70; Si -1.13 -1.72 1.71; Ir 2.61 0.00 0.74; Ir -2.66 0.00 0.79; Ir -0.04 -1.59 -2.33; Ir -0.04 1.60 -2.33; Si 1.14 0.00 2.63; Ir -0.02 3.22 0.22; Ir -0.02 -3.22 0.22"}}, "on the Si site": {"solution energy, eV": {"against pure Si": {"r²SCAN": 1.53, "PBEsol": 1.68, "RPBE": 1.49, "optB86b-vdW": 1.44}, "Ir-rich": {"r²SCAN": 0.07, "PBEsol": 0.22, "RPBE": 0.17, "optB86b-vdW": 0.15}, "Si-rich": {"r²SCAN": 1.53, "PBEsol": 1.68, "RPBE": 1.49, "optB86b-vdW": 1.44}}, "agreement": "r²SCAN, PBEsol, RPBE and optB86b-vdW put its value against pure Si from 1.44 to 1.68 eV, a spread of 16% of r²SCAN's value.", "in r²SCAN": {"guest's nearest atoms' distances, Å": {"Ir": [2.59, 2.59, 2.63, 2.64, 2.64, 2.7], "Si": [2.74, 2.74, 3.26, 3.26]}, "guest's Bader charge, e": 1.6, "guest's Bader volume, Å³": 5.0, "guest's moment, μB": 0.0, "relaxation volume, Å³": 4.2, "those distances in the perfect crystal, Å": {"Ir": [2.4, 2.4, 2.44, 2.46, 2.56, 2.56], "Si": [2.71, 2.71]}, "guest's distance from the site, Å": 0.18, "largest move of a host atom, Å": 0.28, "strain energy of the fixed cell, eV": 0.01, "atoms around the guest (x y z from it, Å)": "Ir -1.12 -1.88 1.38; Ir -1.12 1.88 1.38; Ir 1.80 0.00 -1.91; Ir 1.75 1.83 0.75; Ir 1.75 -1.83 0.75; Ir -1.05 0.00 -2.49; Si -2.04 -1.59 -0.91; Si -2.04 1.60 -0.91; Si -0.01 -3.25 -0.21; Si -0.01 3.25 -0.21; Si 2.66 0.00 2.08; Si -2.71 0.00 2.08; Si 0.71 -1.67 2.96; Si 0.71 1.67 2.96"}}, "added, as an interstitial": {"solution energy, eV": {"r²SCAN": 1.59, "PBEsol": 1.84, "RPBE": 1.5, "optB86b-vdW": 1.48}, "agreement": "r²SCAN, PBEsol, RPBE and optB86b-vdW put it from 1.48 to 1.84 eV, a spread of 23% of r²SCAN's value.", "in r²SCAN": {"form": "The guest is on a site of Ir, 0.13 Å from its centre. An atom of Ir (2.6 Å from the guest) lies off the sites, 2.23 Å from an atom of Si.", "guest's nearest atoms' distances, Å": {"Ir": [2.6, 2.81, 2.85, 2.89, 2.9], "Si": [2.61, 2.64, 2.64, 2.82, 2.83, 2.86]}, "guest's Bader charge, e": 1.64, "guest's Bader volume, Å³": 5.1, "guest's moment, μB": 0.0, "relaxation volume, Å³": 23.1, "atoms around the guest (x y z from it, Å)": "Ir -0.97 -0.01 2.41; Si -1.91 -0.01 -1.77; Si 1.87 1.69 -0.80; Si 1.86 -1.70 -0.80; Ir 2.74 0.00 0.63; Si -1.01 2.08 1.62; Si -1.01 -2.10 1.62; Ir -2.81 -0.01 0.51; Si 1.31 -0.01 2.54; Ir 0.02 1.61 -2.40; Ir 0.02 -1.62 -2.40; Ir 0.08 3.39 0.08; Ir 0.08 -3.41 0.08", "strain energy of the fixed cell, eV": 0.3}}}, "compared": {"Ir-rich": {"lowest of these sites": {"r²SCAN": "Si site", "PBEsol": "Si site", "RPBE": "Si site", "optB86b-vdW": "Si site"}, "each route's highest saddle over the guest on its lowest site, eV": {"as an interstitial": {"r²SCAN": 2.76, "PBEsol": 2.76, "RPBE": 2.57, "optB86b-vdW": 2.49}, "by Si vacancies": {"PBEsol": 3.21, "RPBE": 2.81, "optB86b-vdW": 3.13}}, "lowest of these routes": {"r²SCAN": "as an interstitial", "PBEsol": "as an interstitial", "RPBE": "as an interstitial", "optB86b-vdW": "as an interstitial"}}, "Si-rich": {"lowest of these sites": {"r²SCAN": "Ir site", "PBEsol": "Ir site", "RPBE": "Ir site", "optB86b-vdW": "Ir site"}, "each route's highest saddle over the guest on its lowest site, eV": {"as an interstitial": {"r²SCAN": 3.6, "PBEsol": 3.62, "RPBE": 3.4, "optB86b-vdW": 3.39}, "by Si vacancies": {"r²SCAN": 6.79, "PBEsol": 6.98, "RPBE": 6.29, "optB86b-vdW": 6.63}}, "lowest of these routes": {"r²SCAN": "as an interstitial", "PBEsol": "as an interstitial", "RPBE": "as an interstitial", "optB86b-vdW": "as an interstitial"}}}, "notes_on_the_results": {"doubts": ["The route by Si vacancies has doubts, which its own record lists."]}, "run_times": ["r²SCAN relaxation of the perfect supercell, in our DFT code (96 atoms): 40 s on 16 vCPUs (AMD EPYC).", "r²SCAN single points at the full cutoff, on the fine mesh with a search for lower electronic states, and on the coarse mesh, in our DFT code, 10 runs (96 to 97 atoms): 30 to 50 s each on one H100.", "single points in PBEsol, RPBE, optB86b-vdW, in our DFT code, 4 runs (96 to 97 atoms): 10 to 37 s each on one H100.", "relaxations of a reference crystal or molecule in each functional, in our DFT code, 8 runs (1 to 8 atoms): 7 to 105 s each on 8 vCPUs (AMD EPYC, AMD EPYC 9755).", "a search for single sites' forms with the learned potential PET-OMat-S 1.0, which only proposes structures, 2 runs (96 atoms): 68 to 71 s each on 4 vCPUs (AMD EPYC).", "r²SCAN relaxations of one site, in our DFT code, 2 runs (96 atoms): 45 to 65 s each on 8 vCPUs (AMD EPYC 9755).", "a search for forms and paths with the learned potential PET-OMat-S 1.0, which only proposes structures (97 atoms): 459 s on 8 vCPUs (Intel Xeon).", "a stretch of the search for the lowest path, which is many r²SCAN relaxations and elastic bands, in our DFT code (97 atoms): 259 s on one H100."]}